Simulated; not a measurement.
{"material": "GaN with Be on 4.17% of the cation sites and Hf on 4.17% of the cation sites, stress-free", "wanted": "its permittivity, stiffness and piezoelectric constants", "series": ["GaN with 2 X on cation sites and 2 Hf on cation sites, in a cell of 48 formula units, stress-free: the element X changes", "GaN with 2 Be on cation sites and 2 X on cation sites, in a cell of 48 formula units, stress-free: the element X changes", "GaN with n Be on cation sites and n Hf on cation sites, in a cell of 48 formula units, stress-free: the number n changes"], "method": "Plane-wave PAW DFT in our DFT code, at 0 K, in a neutral periodic cell of 48 formula units, Ga44Be2Hf2N48, with a smooth cutoff centred at 570 eV (510 in HSE06). Structures were searched with the learned potential PET-MAD, and relaxed on the forces of r²SCAN+rVV10. The cations are in one fixed quasi-random arrangement. The cell's a and c are relaxed, and it keeps its hexagonal shape. Values in r²SCAN, PBEsol, LDA and HSE06 are each relaxed again in that functional, on its own lattice. Gaps are between the last filled and the first empty level on four k-points that include Γ, after a search for lower electronic states. Optical permittivities and Born charges are by perturbation theory, on k-points that our DFT code refines. The ions' harmonic response, the stiffness and the Berry phases are by finite differences on a shifted 2×2×2 k-mesh, and in HSE06 on those four points.", "definitions": "Permittivities are relative and at fixed strain, stiffnesses are at fixed field, and piezoelectric constants are the proper ones. All are those of one domain, with no part from moving walls, hopping defects or a change of phase. Axis 3 is c, from a cation to the anion that it bonds along c, and the tensors are averaged about it. d33f = e33/C33 and e31f = e31 − e33·C13/C33 are a clamped film's, kt² = e33²/(e33² + ε₀·ε33·C33), and the sound speed is the longitudinal one at open circuit. The effective polar frequency is that at which one vibration with all the Born charges' strength would give the ions' part of the permittivity. The shifts are means along axis 3, for a field or a strain along it, and linearity is tested only there. Coordinations are Hoppe's effective ones.", "known_errors": ["Mean errors of r²SCAN+rVV10 against measurements at room temperature, with marks that were set beforehand: undoped wurtzites' stiffness, 5% on 15 values (mark 10%); undoped wurtzites' piezoelectric constants, 17% on 6 values (mark 20%); undoped wurtzites' static permittivity, 8% on 5 values (mark 15%); d33 in wurtzite alloys other than AlScN, 57% on 4 values (mark 30%), which misses; their gain in d33, 37% on 6 changes with doping (mark 50%); wurtzites' optical permittivity, 12% on 11 values (mark 10%) and 37% on 5 changes with doping (mark 50%), which misses.", "For GaN alone, the sizes were off by these amounts: static permittivity +0 to +1% (2 values); stiffness −2 to +5% (5 values); optical permittivity +1% (1 value).", "Most alloys' measured values are films' or resonators', and laboratories differ by up to about half, so that error may not all be the method's. Strained films, GaN's piezoelectric constants and hosts other than AlN, GaN and ZnO weren't checked against measurements.", "Against denser k-meshes, in three alloys, the semilocal permittivities, stiffnesses and e33 moved by 0.2% at most, and the shears' e by under 2%.", "In 8 polar cells VASP, along our DFT code's patterns of shifts, differed on average by 12.6% in the ions' part of ε33, 1.2% in e33 and 0.3% in C33.", "In 12 nitride alloys, the standard deviation between two or three quasi-random arrangements was 0 to 8% in e33, 1 to 12% in d33f and 0 to 5% in ε33."], "phases": {"wurtzite": {"static_permittivity_33": {"r²SCAN+rVV10": 10.95, "r²SCAN": 11.04, "PBEsol": 11.6, "LDA": 11.13, "HSE06": 10.72}, "static_permittivity_11": {"r²SCAN+rVV10": 9.8, "r²SCAN": 9.87, "PBEsol": 10.35, "LDA": 9.97, "HSE06": 9.55}, "optical_permittivity_33": {"r²SCAN+rVV10": 5.62, "r²SCAN": 5.6, "PBEsol": 6.11, "LDA": 5.93, "HSE06": 5.3}, "optical_permittivity_11": {"r²SCAN+rVV10": 5.44, "r²SCAN": 5.43, "PBEsol": 5.91, "LDA": 5.74, "HSE06": 5.14}, "e33_C_per_m2": {"r²SCAN+rVV10": 0.84, "r²SCAN": 0.77, "PBEsol": 0.8, "LDA": 0.87, "HSE06": 0.83}, "e31_C_per_m2": {"r²SCAN+rVV10": -0.42, "r²SCAN": -0.39, "PBEsol": -0.41, "LDA": -0.45, "HSE06": -0.4}, "e15_C_per_m2": {"r²SCAN+rVV10": -0.29, "r²SCAN": -0.26, "PBEsol": -0.27, "LDA": -0.3, "HSE06": -0.27}, "d33_pm_per_V": {"r²SCAN+rVV10": 3.0, "r²SCAN": 2.8, "PBEsol": 3.1, "LDA": 3.1, "HSE06": 3.0}, "d31_pm_per_V": {"r²SCAN+rVV10": -1.5, "r²SCAN": -1.4, "PBEsol": -1.6, "LDA": -1.6, "HSE06": -1.5}, "d15_pm_per_V": {"r²SCAN+rVV10": -3.1, "r²SCAN": -2.7, "PBEsol": -3.1, "LDA": -3.3, "HSE06": -2.8}, "d33f_pm_per_V": {"r²SCAN+rVV10": 2.21, "r²SCAN": 2.06, "PBEsol": 2.23, "LDA": 2.26, "HSE06": 2.19}, "e31f_C_per_m2": {"r²SCAN+rVV10": -0.65, "r²SCAN": -0.59, "PBEsol": -0.63, "LDA": -0.69, "HSE06": -0.62}, "thickness_coupling_kt2_percent": {"r²SCAN+rVV10": 1.9, "r²SCAN": 1.6, "PBEsol": 1.7, "LDA": 1.9, "HSE06": 1.9}, "C33_GPa": {"r²SCAN+rVV10": 380, "r²SCAN": 376, "PBEsol": 359, "LDA": 384, "HSE06": 377}, "C11_GPa": {"r²SCAN+rVV10": 351, "r²SCAN": 348, "PBEsol": 331, "LDA": 352, "HSE06": 353}, "C12_GPa": {"r²SCAN+rVV10": 136, "r²SCAN": 131, "PBEsol": 128, "LDA": 138, "HSE06": 132}, "C13_GPa": {"r²SCAN+rVV10": 104, "r²SCAN": 100, "PBEsol": 98, "LDA": 107, "HSE06": 102}, "C44_GPa": {"r²SCAN+rVV10": 93, "r²SCAN": 94, "PBEsol": 88, "LDA": 92, "HSE06": 96}, "sound_speed_along_c_km_per_s": {"r²SCAN+rVV10": 7.84, "r²SCAN": 7.81, "PBEsol": 7.64, "LDA": 7.8, "HSE06": 7.83}, "gap_eV": {"r²SCAN+rVV10": 2.43, "r²SCAN": 2.43, "PBEsol": 1.96, "LDA": 2.18, "HSE06": 3.27}, "lattice_constants_A": {"r²SCAN+rVV10": [3.179, 5.163], "r²SCAN": [3.187, 5.174], "PBEsol": [3.184, 5.173], "LDA": [3.155, 5.128], "HSE06": [3.188, 5.166]}, "what_explains_them_in_r²SCAN+rVV10": {"c_over_a": 1.624, "mean_u": 0.3773, "least_and_most_buckling_of_a_column_A": [0.57, 0.71], "volume_per_cation_site_A3": 22.6, "density_g_per_cm3": 6.299, "by_element": {"Ga": {"coordination": 4.0, "bond_A": 1.945, "bader_charge_e": 1.66, "born_charge_11_33_e": [2.64, 2.78], "shift_against_N_pm_per_MV_per_cm": 0.24, "shift_against_N_pm_per_percent_of_strain": 0.84}, "Be": {"coordination": 4.0, "bond_A": 1.822, "bader_charge_e": 1.73, "born_charge_11_33_e": [1.88, 1.95], "shift_against_N_pm_per_MV_per_cm": 0.25, "shift_against_N_pm_per_percent_of_strain": 0.11}, "Hf": {"coordination": 4.0, "bond_A": 2.034, "bader_charge_e": 2.34, "born_charge_11_33_e": [3.39, 3.86], "shift_against_N_pm_per_MV_per_cm": 0.26, "shift_against_N_pm_per_percent_of_strain": 1.9}, "N": {"coordination": 4.0, "bond_A": 1.942, "bader_charge_e": -1.69, "born_charge_11_33_e": [-2.64, -2.79]}}, "effective_polar_frequency_11_33_per_cm": [553, 527], "ions'_part_of_the_permittivity_33": {"linear": 5.33, "between fields of ±1 MV/cm": 5.33}, "with_the_ions_clamped": {"e33_C_per_m2": -0.89, "C33_GPa": 455}, "ions'_part_of_e33_C_per_m2": {"linear": 1.73, "between strains of ±0.5%": 1.73}}}}, "changes": {"from": "GaN, stress-free", "the wurtzite phase's static permittivity along c": {"r²SCAN+rVV10": 0.41, "r²SCAN": 0.41, "PBEsol": 0.41, "LDA": 0.43, "HSE06": 0.44, "methods_agree_on_the_sign": "yes"}, "the wurtzite phase's e33, in C/m²": {"r²SCAN+rVV10": 0.05, "r²SCAN": 0.04, "PBEsol": 0.05, "LDA": 0.06, "HSE06": 0.06, "methods_agree_on_the_sign": "yes"}, "the wurtzite phase's d33 with its plane clamped, in pm/V": {"r²SCAN+rVV10": 0.25, "r²SCAN": 0.24, "PBEsol": 0.27, "LDA": 0.28, "HSE06": 0.27, "methods_agree_on_the_sign": "yes"}, "the wurtzite phase's thickness coupling kt², in %": {"r²SCAN+rVV10": 0.3, "r²SCAN": 0.2, "PBEsol": 0.2, "LDA": 0.2, "HSE06": 0.3, "methods_agree_on_the_sign": "yes"}, "the wurtzite phase's C33, in GPa": {"r²SCAN+rVV10": -24, "r²SCAN": -23, "PBEsol": -23, "LDA": -25, "HSE06": -24, "methods_agree_on_the_sign": "yes"}}, "r²SCAN+rVV10_structure_of_the_wurtzite_phase": {"cell_A": [[9.538, 0.0, 0.0], [0.0, 11.014, 0.0], [0.0, 0.0, 10.326]], "fractional_positions": {"Ga": "0.0015 0.9999 0.9993; 0.1679 0.2483 0.9993; 0.0011 0.1661 0.2501; 0.1652 0.4145 0.2464; 0.0039 0.9994 0.5004; 0.1679 0.2408 0.5007; 0.9997 0.1662 0.7500; 0.1679 0.4146 0.7529; 0.9997 0.5000 0.9996; 0.1664 0.7520 0.9991; 0.0048 0.6672 0.2516; 0.1692 0.9195 0.2555; 0.9975 0.4998 0.5019; 0.1672 0.7591 0.5012; 0.0011 0.6668 0.7497; 0.1714 0.9199 0.7457; 0.3327 0.0013 0.9987; 0.4985 0.2506 0.9946; 0.3330 0.1644 0.2552; 0.4997 0.4093 0.2458; 0.4992 0.2424 0.5055; 0.3364 0.1672 0.7452; 0.3369 0.4977 0.9956; 0.4973 0.7538 0.9950; 0.3293 0.6686 0.2466; 0.4951 0.9237 0.2559; 0.4974 0.7607 0.5039; 0.3343 0.6654 0.7526; 0.4963 0.9214 0.7456; 0.6657 0.0007 0.9994; 0.8335 0.2490 0.9993; 0.6659 0.1663 0.2498; 0.8355 0.4124 0.2506; 0.6633 0.0005 0.5004; 0.8334 0.2485 0.5009; 0.6633 0.1709 0.7494; 0.8298 0.4162 0.7498; 0.6634 0.4946 0.9907; 0.8360 0.7516 0.9953; 0.8357 0.9215 0.2513; 0.6677 0.4955 0.5095; 0.8352 0.7515 0.5041; 0.6637 0.6629 0.7507; 0.8320 0.9183 0.7497", "Be": "0.3331 0.0022 0.5023; 0.5019 0.4129 0.7544", "Hf": "0.3359 0.4978 0.5025; 0.6661 0.6659 0.2465", "N": "0.0021 0.0004 0.1884; 0.1676 0.2490 0.1885; 0.9985 0.1655 0.4380; 0.1607 0.4112 0.4368; 0.9996 0.9994 0.6888; 0.1658 0.2498 0.6885; 0.0002 0.1664 0.9387; 0.1662 0.4163 0.9410; 0.9991 0.5007 0.1893; 0.1661 0.7525 0.1884; 0.0018 0.6676 0.4401; 0.1761 0.9238 0.4426; 0.0001 0.4995 0.6897; 0.1681 0.7497 0.6891; 0.0011 0.6664 0.9384; 0.1673 0.9171 0.9361; 0.3318 0.0014 0.1862; 0.4984 0.2460 0.1855; 0.3342 0.1575 0.4428; 0.5079 0.4102 0.4340; 0.3336 0.0023 0.6769; 0.4999 0.2606 0.6923; 0.3326 0.1661 0.9355; 0.4990 0.4148 0.9283; 0.3345 0.4999 0.1897; 0.4928 0.7563 0.1862; 0.3339 0.6731 0.4365; 0.4911 0.9242 0.4427; 0.3412 0.4955 0.6981; 0.4995 0.7510 0.6909; 0.3325 0.6666 0.9405; 0.4993 0.9188 0.9359; 0.6660 0.9990 0.1891; 0.8341 0.2481 0.1884; 0.6676 0.1663 0.4381; 0.8326 0.4170 0.4392; 0.6664 0.0023 0.6887; 0.8336 0.2500 0.6886; 0.6670 0.1667 0.9385; 0.8347 0.4159 0.9383; 0.6668 0.4911 0.1833; 0.8412 0.7541 0.1864; 0.6646 0.6661 0.4445; 0.8332 0.9164 0.4395; 0.6565 0.4947 0.6955; 0.8318 0.7491 0.6915; 0.6662 0.6666 0.9432; 0.8332 0.9177 0.9386"}}, "run_times": ["one phase's search with PET-MAD, and its r²SCAN+rVV10 relaxations in our DFT code, 2 runs (96 atoms): 175 to 183 s each on 8 vCPUs (AMD EPYC, Intel Xeon).", "r²SCAN+rVV10 relaxations and responses to fields and strains, for 1 phase, in our DFT code (96 atoms): 3,277 s on 16 vCPUs (AMD EPYC).", "the phases relaxed again in r²SCAN, in our DFT code, with steps from PET-MAD (96 atoms): 80 s on 8 vCPUs (Intel Xeon).", "r²SCAN relaxations and responses to fields and strains, for 1 phase, in our DFT code (96 atoms): 6,525 s on 16 vCPUs (AMD EPYC 9755).", "the phases relaxed again in PBEsol, in our DFT code, with steps from PET-MAD (96 atoms): 42 s on 8 vCPUs (Intel Xeon).", "PBEsol relaxations and responses to fields and strains, for 1 phase, in our DFT code (96 atoms): 2,747 s on 16 vCPUs (Intel Xeon).", "the phases relaxed again in LDA, in our DFT code, with steps from PET-MAD (96 atoms): 64 s on 8 vCPUs (Intel Xeon).", "LDA relaxations and responses to fields and strains, for 1 phase, in our DFT code (96 atoms): 1,935 s on 16 vCPUs (AMD EPYC).", "HSE06 relaxations and responses to fields and strains, for 1 phase, in our DFT code (96 atoms): 228 s on one H100."]}